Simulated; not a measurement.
{"formula": "Ba2AlSbTe5", "space_group": "Pnma", "property": "refractive index and optical absorption", "method": {"name": "r²SCAN+rVV10 by independent particles, moved to HSE06's gap, without excitons, local fields, phonons or spin–orbit coupling", "program": "dft", "known_error": "In our tests on 54 crystals with direct gaps over 1.2 eV, it missed the refractive index measured below the gap by 3% on average, while Abbe numbers were about a quarter too high, and absorption near the edge was often only half the measured."}, "notes": ["Local fields, which are strong in a molecule or a molecular ion, would lower the index most along its bonds, and can halve the birefringence. If p, d or f levels of Sb and Te form a band edge, spin–orbit coupling mixes them, which can brighten a weak or forbidden transition, though not one that parity forbids.", "The onsets share the error of HSE06's gap. In our tests on 150 semiconductors to which it gave 1 to 4 eV, HSE06 missed the measured gap by 0.3 eV on average, and was up to about 1 eV too narrow in ionic ones.", "Coordinates of k are in the reciprocal axes of the conventional cell.", "The remaining notes are on the crystal's structure and ground state.", "The gap in r²SCAN+rVV10 is typically 20 to 30% too narrow, by our tests.", "With spin–orbit coupling a gap in r²SCAN+rVV10 is usually too narrow, so it needn't be nearer the real one than the gap without."], "caution": "Some of these results are doubtful; see the notes after them.", "structure": {"cell": {"a": 13.664, "b": 9.647, "c": 9.878}, "sites": [["Ba", "8d", 0.1744, 0.0079, 0.1225], ["Al", "4c", 0.3991, 0.25, 0.3331], ["Sb", "4c", 0.4672, 0.25, 0.9836], ["Te", "4c", 0.0071, 0.25, 0.9544], ["Te", "4c", 0.2148, 0.25, 0.3927], ["Te", "4c", 0.2771, 0.25, 0.8788], ["Te", "8d", 0.0608, 0.5337, 0.6794]], "relaxed_in": "r²SCAN+rVV10", "starting_structure": "a guess, made by putting other elements into another crystal's structure, and relaxing or resizing it with learned potentials"}, "values": {"refractive_index_at_long_wavelengths": 2.9, "electronic_permittivity": 8.43, "refractive_index_at_589_nm": 3.62, "refractive_index_at_589_nm_by_polarisation": {"along a": 3.52, "along b": 3.78, "along c": 3.54}, "birefringence_at_long_wavelengths": 0.11, "birefringence_at_589_nm": 0.262, "abbe_number": null, "onset_of_direct_absorption_at_1_per_μm_eV": 2.08, "onset_above_band_gap_eV": 0.04, "onset_of_direct_absorption_at_10_per_μm_eV": 2.44, "direct_absorption_at_589_nm_per_μm": 1.7, "efficiency_of_an_ideal_solar_cell_0.5_μm_thick_by_direct_absorption_percent": 20.6}, "ground_state": {"method": "r²SCAN+rVV10", "program": "dft", "energy_above_hull_meV_per_atom": 0, "magnetic_order": "none"}, "notes_on_the_results": {"notes": ["Every transition is moved up by 0.32 eV, which makes the least direct gap 2.04 eV, as in HSE06. That is also its band gap.", "The transition across r²SCAN+rVV10's least direct gap, at a point near k = (0.46, 0.44, 0), is weak: its Kane energy 2|p|²/m is 0.92 eV, as a mean over polarisations (0.91 along a, 1.5 along b and 0.31 along c). Several states lie at each end, and the Kane energy is summed over those at one end. The first transition at that point whose mean Kane energy is 1 eV or more lies 0.11 eV higher.", "The polarisations' onsets lie close together: their spread, from where one reaches 1 per μm to where all do, is 0.08 eV.", "Up to 9 eV, the mean ε₂, smoothed by 0.1 eV, has peaks of 11 at 3.0 eV and 12 at 5.1 eV.", "Light of 589 nm lies above the direct gap, so the index there is the real part of a complex one, which we haven't tested and which can change fast with the wavelength. The mean index rises by 0.8113 from 656 to 486 nm, for an Abbe number of 3.2, which doesn't count, since the crystal absorbs at or near those wavelengths.", "Sunlight (AM1.5G) offers 13.8 mA/cm² above the band gap of 2.04 eV, of which a film 500 nm thick on a mirror, with no reflection at its front, absorbs 12.9. With only the radiative loss of a perfect absorber with that gap, a film's efficiency would be 20.6%.", "Spin–orbit coupling, which is left out, narrows the least direct gap by 0.14 eV, and may move the onsets by as much.", "The remaining notes are on the crystal's structure and ground state.", "The ground state's band edges weren't searched for again with spin–orbit coupling, so its gap with that may be too wide."]}, "run_times": {"this_property": ["HSE06 single point with band energies (36 atoms, 4 k-points, bands at 12 k-points): 86 s on 32 vCPUs (Intel Xeon).", "r²SCAN+rVV10 single point with independent-particle optics (36 atoms, 18 k-points, 495 bands, k·p interpolation between the k-points): 76 s on 16 vCPUs (AMD EPYC).", "r²SCAN+rVV10 single point with independent-particle optics (36 atoms, 18 k-points, 1 k-point for the optics, 113 empty bands): 2.5 min on 16 vCPUs (Intel Xeon).", "Together these used 1.8 vCPU-hours."]}}